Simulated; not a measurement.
{"formula": "MnGeP2", "space_group": "I-42d", "property": "relaxed structure and ground state", "method": {"name": "B3LYP", "program": "dft", "in_general": "The crystal is relaxed with density functional theory in a plane-wave PAW code, using B3LYP, a hybrid functional that was fitted to molecules, with a fifth of exact exchange, with spin. DFT starts from a learned potential's guess (PET-MAD or PET-OMat) where that lies near the starting structure, and from the starting structure too where the guess goes far. A few collinear magnetic orders are tried wherever a moment survives, and the relaxation keeps the starting symmetry unless such an order lowers it. All this is at 0 K, for perfectly ordered crystals, without zero-point energy, spin–orbit coupling, a Hubbard U or long-range dispersion forces. Here r²SCAN relaxes each crystal first and searches its magnetic orders. B3LYP then relaxes it again on a coarser k-mesh, and its energy is corrected to the usual mesh by the change that r²SCAN shows between the two. In HSE06, where we tested it, that leaves an error of about 2 meV per atom in an insulator, and up to 20 in a metal. Where both functionals give a crystal no moments and a gap of over 0.15 eV, and r²SCAN shows that the coarser mesh displaces its structure, that is corrected in the same way."}, "values": {"volume_Å3_per_atom": 21.88, "density_g_per_cm3": 3.6, "formation_energy_eV_per_atom": -0.343, "band_gap_eV": 2.28, "least_direct_gap_eV": 2.7, "magnetic_order": "antiferromagnetic", "net_spin_moment_μB_per_formula_unit": 0.0, "largest_atomic_spin_moment_μB": 4.16}, "structure": {"cell": {"a": 5.688, "c": 10.821}, "sites": [["Mn", "4a", 0, 0, 0], ["Ge", "4b", 0, 0, 0.5], ["P", "8d", 0.2681, 0.25, 0.125]], "relaxed_in": "B3LYP", "starting_structure": "a calculated one from the Alexandria database", "before_relaxation": {"space_group": "I-42d", "cell": {"a": 5.5, "c": 10.689}, "sites": [["Mn", "4a", 0, 0, 0], ["Ge", "4b", 0, 0, 0.5], ["P", "8d", 0.2387, 0.25, 0.125]]}}, "notes_on_the_results": {"notes": ["Relaxed MnGeP₂: space group I-42d, 8 atoms in the primitive cell, 21.88 Å³ per atom, 3.60 g/cm³", "Neighbours: Mn has 4 P at 2.49 Å [MnP₄ tetrahedron, angles 107 to 114°]. Ge has 4 P at 2.36 Å [GeP₄ tetrahedron]. P has 2 Ge at 2.36 Å and 2 Mn at 2.49 Å. The shortest Mn–Mn distance is 3.93 Å, Mn–Ge 3.93 Å and Ge–Ge 3.93 Å.", "Formation energy: −0.343 eV per atom, from antiferromagnetic δ-Mn (space group Im-3m, not its usual form), Ge (space group Fd-3m) and black P (space group Cmce; measured enthalpies usually start from red P or else from white P, which lies higher).", "Magnetism: antiferromagnetic, with no net moment. Spins are opposed in all of the Mn–Mn pairs at 3.93 Å and in none at 5.69 Å. The spins form alternating (001) layers, 2.7 Å apart. The moments within atomic spheres, whose radii are about 0.4 of each atom's shortest bond and so grow with it, are Mn ±4.16 μB. r²SCAN searched the magnetic orders from six collinear starts, and its best with opposed spins was then relaxed in B3LYP, as were parallel spins. In B3LYP it lies 127 meV per Mn below them. On B3LYP's own k-mesh, which can miss the band edges, the parallel state's gap is 0.90 eV, against this one's 2.28. In r²SCAN itself, the best order with opposed spins lies 198 meV per Mn below parallel spins. The parallel state has little or no gap there.", "r²SCAN had relaxed the crystal to 20.58 Å³ per atom.", "Band gap (B3LYP): 2.28 eV, indirect, from Γ to the zone-boundary point k = (0, 0, 1). The least direct gap is 2.70 eV, at a point near k = (0.22, 0.06, 1). On this structure r²SCAN's gap is 1.25 eV, and its least direct gap is 1.56 eV. Here k is in the reciprocal axes of the conventional cell."]}, "run_times": {"this_calculation": ["The learned potential PET-OMat, first guess at the structure, which DFT may not use (8 atoms): 13 s on 4 vCPUs (AMD EPYC).", "r²SCAN single point, 11 runs (8 atoms, spin-polarised): from 6 s (32 k-points) to 24 s (600 k-points) on 4 vCPUs (AMD EPYC), summing to 2.4 min.", "r²SCAN single point, 4 runs (16 atoms, spin-polarised, light settings): from 7 s to 25 s (both of those: 128 k-points) on 16 vCPUs, summing to 54 s.", "r²SCAN relaxation (8 atoms, 245 k-points, spin-polarised, 6 steps): 8 s on 16 vCPUs (AMD EPYC).", "r²SCAN relaxation (8 atoms, 75 k-points, spin-polarised, 5 steps): 11 s on 4 vCPUs (AMD EPYC).", "B3LYP single point, 2 runs (8 atoms, 32 k-points, spin-polarised): 25 to 29 s each on 16 vCPUs (Intel Xeon).", "B3LYP single point, 2 runs (8 atoms, 32 k-points, spin-polarised): 58 s to 1.9 min each on 16 vCPUs (AMD EPYC).", "B3LYP relaxation, 2 runs (8 atoms, 32 k-points, spin-polarised, 6 steps): 43 to 47 s each on 16 vCPUs (AMD EPYC).", "r²SCAN single point with band energies, 2 runs (8 atoms, 245 k-points, spin-polarised): 16 s (bands at 50 k-points) and 25 s (bands at 36 k-points) on 16 vCPUs (Intel Xeon).", "r²SCAN single point with band energies (8 atoms, 245 k-points, bands at 17 k-points, spin-polarised): 16 s on 4 vCPUs (AMD EPYC).", "B3LYP single point with band energies (8 atoms, 75 k-points, bands at 6 k-points, spin-polarised): 57 s on 16 vCPUs (Intel Xeon).", "Together these used 2.3 vCPU-hours."]}}